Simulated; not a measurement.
{"formula": "OsBr6Cl2", "space_group": "P2_1/c", "property": "refractive index and optical absorption", "method": {"name": "r²SCAN+rVV10 by independent particles, moved to HSE06's gap, without excitons, local fields, phonons or spin–orbit coupling", "program": "dft", "known_error": "We have no test on magnets, and in our tests on 54 other crystals with direct gaps over 1.2 eV, it missed the refractive index measured below the gap by 3% on average."}, "notes": ["Spin–orbit coupling, which is left out, may change the gap and this spectrum.", "The onsets share the error of HSE06's gap. In our one test on a magnet of a 4d or 5d metal HSE06's gap was about 2 eV wider than the measured one, and in 44 magnetic insulators of 3d metals it missed by 0.7 eV on average.", "The remaining notes are on the crystal's structure and ground state.", "Without a U, the gap in r²SCAN+rVV10 of a compound with moments on an open d shell can be several times too narrow.", "The magnetic orders were compared without spin–orbit coupling, which is strong on Os, and can change which is lowest.", "r²SCAN+rVV10 can choose the wrong magnetic order, or give one to a crystal that really has none."], "caution": "Some of these results are doubtful; see the notes after them.", "structure": {"cell": {"a": 7.094, "b": 7.183, "c": 10.58, "beta": 107.14}, "sites": [["Os", "2a", 0, 0, 0], ["Br", "4e", 0.1884, 0.2002, 0.534], ["Br", "4e", 0.3029, 0.6869, 0.5094], ["Br", "4e", 0.4466, 0.1907, 0.7594], ["Cl", "4e", 0.0493, 0.533, 0.7208]], "relaxed_in": "r²SCAN+rVV10", "starting_structure": "a calculated one from the Alexandria database"}, "values": {"refractive_index_at_long_wavelengths": 2.65, "electronic_permittivity": 7.03, "refractive_index_at_589_nm": 2.73, "refractive_index_at_589_nm_by_polarisation": {"along b": 2.22, "at 21° from a": 2.37, "at 38° from c": 3.42}, "birefringence_at_long_wavelengths": 1.298, "birefringence_at_589_nm": 1.2, "abbe_number": null, "onset_of_direct_absorption_at_1_per_μm_eV": 1.45, "onset_above_band_gap_eV": 0.17, "onset_of_direct_absorption_at_10_per_μm_eV": 1.49, "direct_absorption_at_589_nm_per_μm": 7.1, "efficiency_of_an_ideal_solar_cell_0.5_μm_thick_by_direct_absorption_percent": 28.7}, "ground_state": {"method": "r²SCAN+rVV10", "program": "dft", "energy_above_hull_meV_per_atom": 27, "magnetic_order": "antiferromagnetic"}, "notes_on_the_results": {"notes": ["Every transition is moved up by 0.93 eV, which makes the least direct gap 1.35 eV, as in HSE06. The band gap in HSE06 is 1.28 eV, and without phonons nothing is absorbed between the two.", "The transition across r²SCAN+rVV10's least direct gap is forbidden or nearly so: its Kane energy 2|p|²/m is under 0.01 eV. The first transition at that point whose mean Kane energy is 1 eV or more lies 1.77 eV higher.", "Some polarisation reaches 1 per μm at 1.44 eV, and at 1.97 eV all of them do, a spread of 0.53 eV. The first polarisation lies at 44° from a and the last along b, 90° apart.", "Up to 8 eV, the mean ε₂, smoothed by 0.1 eV, has peaks of 5.1 at 1.6 eV, 9.2 at 3.2 eV, 11 at 4.3 eV and 2.8 at 7.4 eV.", "Light of 589 nm lies above the direct gap, so the index there is the real part of a complex one, which we haven't tested and which can change fast with the wavelength. The mean index rises by 0.6723 from 656 to 486 nm, for an Abbe number of 2.6, which doesn't count, since the crystal absorbs at or near those wavelengths.", "Sunlight (AM1.5G) offers 36.4 mA/cm² above the band gap of 1.28 eV, of which a film 500 nm thick on a mirror, with no reflection at its front, absorbs 31.8 by direct transitions. With only the radiative loss of a perfect absorber with that gap, a film's efficiency would be 28.7%. That is as uncertain as the absorption near the edge.", "The shift exceeds the gap that it corrects, so the strength of the absorption near the edge is uncertain. Where that absorption is strong, the index is uncertain too, even at long wavelengths. In a magnet one shift for all transitions is crude, and those within an ion's own shell, which colour many such crystals, are missing. Local fields would lower the index and the absorption most for light polarised perpendicular to its layers. In our tests on four layered semiconductors, that index less the one within the layers was 0.2 to 0.6 too high, so a large birefringence may be half the real one, and a small one many times too small or of the wrong sign. If p, d or f levels of Os form a band edge, spin–orbit coupling mixes them, which can brighten a weak or forbidden transition, though not one that parity forbids, and can shrink the spread between polarisations.", "The remaining notes are on the crystal's structure and ground state.", "The ground state's band edges weren't searched for again with spin–orbit coupling, so its gap with that may be too wide."]}, "run_times": {"this_property": ["HSE06 single point with band energies (36 atoms, 9 k-points, bands at 8 k-points, spin-polarised): 1.7 min on 32 vCPUs (Intel Xeon).", "r²SCAN+rVV10 single point with independent-particle optics (36 atoms, 40 k-points, 20-point k-mesh for the optics, 345 bands, k·p interpolation between the k-points, spin-polarised): 3.9 min on 16 vCPUs (Intel Xeon).", "r²SCAN+rVV10 single point with independent-particle optics (36 atoms, 40 k-points, 1 k-point for the optics, 66 empty bands, spin-polarised): 1.7 min on 16 vCPUs (Intel Xeon).", "Together these used 2.4 vCPU-hours."]}}